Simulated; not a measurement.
{"formula": "SrScSn", "space_group": "P4/nmm", "property": "plasma frequency and Fermi velocity", "method": {"name": "r²SCAN", "program": "The DFT code and BoltzTraP2 26.3.1", "known_error": "In our tests on 28 metals, its plasma frequencies missed the measured ones by 13% in the median and were mostly too high, most of all in the magnets Fe and FeSn, at 1.7 and 2.6 times the measured."}, "notes": ["BoltzTraP2 interpolated the bands from 1785 irreducible k-points. The sums over the Fermi surface are at 300 K, without spin–orbit coupling. The plasma frequency is Drude's, unscreened. All electrons are taken to have one mean free path λ, which isn't calculated. Correlations that make electrons heavier are left out.", "These are the figures of the magnetic order that is given, and can change much with that order.", "The remaining notes are on the crystal's structure and ground state.", "r²SCAN can give a metal moments that are too large, or that the real one lacks, and can choose the wrong order."], "caution": "Some of these results are doubtful; see the notes after them.", "values": {"plasma_frequency_eV": 0.72, "rms_fermi_velocity_1e5_m_per_s": 2.22, "resistivity_times_mean_free_path_1e-16_ohm_m2": 224, "lowest_plasma_frequency_eV": 0.46, "highest_plasma_frequency_eV": 0.82, "resistivity_times_mean_free_path_along_best_axis_1e-16_ohm_m2": 181, "resistivity_times_mean_free_path_along_worst_axis_1e-16_ohm_m2": 431, "spin_polarisation_of_current_percent": 100}, "structure": {"origin_choice": 2, "cell": {"a": 4.756, "c": 8.34}, "sites": [["Sr", "2c", 0.25, 0.25, 0.347], ["Sc", "2a", 0.75, 0.25, 0], ["Sn", "2c", 0.25, 0.25, 0.7737]], "relaxed_in": "r²SCAN", "starting_structure": "a calculated one from the Alexandria database"}, "ground_state": {"method": "r²SCAN", "program": "dft", "energy_above_hull_meV_per_atom": 0, "magnetic_order": "ferromagnetic", "kind_of_order_is_decided_in_this_method": false}, "notes_on_the_results": {"notes": ["The plasma frequency is 0.82 eV in the ab plane and 0.46 along c, with a root mean square of 0.72.", "The resistivity times λ is 181 × 10⁻¹⁶ Ω m² in the ab plane and 431 along c, with a harmonic mean of 224.", "The mean plasma frequency is 0.72 eV for the majority spin and 0.01 eV for the minority spin, which add in squares. In these sums the two spins have 0.13 and 0.00 states per eV and atom. With one relaxation time, the current's spin polarisation is 100%, in favour of the majority spin.", "In this method it has few carriers, whose number rests on a slight overlap of the bands, so these figures are only rough.", "The remaining notes are on the crystal's structure and ground state.", "The magnetic order is undecided, since the lowest states are too close to rank with confidence."]}, "run_times": {"this_property": ["r²SCAN single point with band energies, 10 runs (6 atoms, 512 k-points, spin-polarised): from 12 s (bands at 50 k-points) to 30 s (bands at 892 k-points) on 16 vCPUs (AMD EPYC), summing to 3.1 min.", "BoltzTraP2, band interpolation and Boltzmann transport, 5 runs (6 atoms, 10 bands): from 3 s (50 irreducible k-points) to 24 s (1,785 irreducible k-points) on 4 vCPUs (AMD EPYC), summing to 38 s.", "Together these used 53 vCPU-minutes."]}}